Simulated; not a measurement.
{"formula": "CrOF", "space_group": "Cmcm", "property": "effective masses", "method": {"name": "r²SCAN+U+rVV10 without spin–orbit coupling or phonons, as the bare bands' conductivity masses, averaged over each edge's carriers at 300 K", "program": "The DFT code and BoltzTraP2 26.3.1", "known_error": "We have no test on magnets, whose masses depend strongly on the functional and the U."}, "notes": ["The layers lie in the ac plane.", "A carrier's mass is the harmonic mean over directions.", "The distance to the next band is the least at one k-point, among the states within 0.1 eV of the edge.", "A density-of-states mass is that of one band with both spins which would hold as many carriers.", "The moments are held in their order, which a real crystal may have lost at 300 K. Another order, even of nearly the same energy, can halve or double a heavy mass.", "Values are capped at 50 mₑ. A heavier mass is only rough, and the interpolation's noise can make it far too light.", "These masses can depend strongly on the U, and with the same U two codes differed by a quarter in one of our tests. Real carriers in such a crystal may hop as small polarons, which are left out.", "Coordinates of k are in the reciprocal axes of the conventional cell.", "The remaining notes are on the crystal's structure and ground state.", "In our tests on oxides, the gap in r²SCAN with a U missed measured ones by 0.5 eV on average, and was about as often too wide as too narrow.", "r²SCAN+U+rVV10 can choose the wrong magnetic order, or give one to a crystal that really has none."], "caution": "Some of these results are doubtful; see the notes after them.", "values": {"electron_mass_mₑ": 1.6, "electron_masses_by_direction_mₑ": {"along a": 0.58, "along c": 6.7, "along b": 17}, "electron_mass_within_layers_mₑ": 1.1, "electron_density_of_states_mass_mₑ": 2.0, "effective_density_of_conduction_states_at_300_K_per_cm3": 7.2e+19, "conduction_bottom_at": "zone-boundary point k = (0, 1, 0)", "distance_to_the_next_conduction_band_of_its_spin_eV": 0.15, "distance_to_the_conduction_bottom_of_the_other_spin_eV": 0.92, "hole_mass_mₑ": 1.6, "hole_masses_by_direction_mₑ": {"along a": 0.65, "along c": 2.8, "along b": "over 50"}, "hole_mass_within_layers_mₑ": 1.1, "hole_density_of_states_mass_mₑ": 2.4, "effective_density_of_valence_states_at_300_K_per_cm3": 9.5e+19, "valence_top_at": "Γ", "distance_to_the_next_valence_band_of_its_spin_eV": 0.64, "distance_to_the_valence_top_of_the_other_spin_eV": 2.07}, "structure": {"cell": {"a": 3.878, "b": 13.027, "c": 2.985}, "sites": [["Cr", "4c", 0, 0.1842, 0.25], ["O", "4c", 0, 0.7143, 0.25], ["F", "4c", 0, 0.9103, 0.25]], "relaxed_in": "r²SCAN+U+rVV10 (U = 1 eV on Cr)", "starting_structure": "a calculated one from the Alexandria database"}, "ground_state": {"method": "r²SCAN+U+rVV10", "program": "dft", "energy_above_hull_meV_per_atom": 72, "magnetic_order": "ferromagnetic", "kind_of_order_is_decided_in_this_method": false}, "notes_on_the_results": {"notes": ["The valence band comes within 0.02 eV of its top at the zone-boundary point k = (0, 1, 0) too.", "Holes, whose edge lies at Γ: 0.65 mₑ along a, 2.82 along c and 830 along b, with a harmonic mean of 1.58. Within the layers the mass runs from 0.65 mₑ along a to 2.82 along c, with a harmonic mean of 1.05. Their band comes within 0.02 eV of that edge at the zone-boundary point k = (0, 1, 0), where the gap counts as direct. Their density-of-states mass, that of one band with both spins which would hold as many carriers as all their valleys do, is 2.44 mₑ. At the edge's own wavevector, the next band of its spin lies 0.74 eV lower. Among the states within 0.1 eV of the edge, that vertical distance falls to about 0.64 eV. The other spin's edge lies about 2.07 eV lower.", "The gap of these bands, 2.45 eV, is well under HSE06's, 4.09, but HSE06 can overstate the gaps of such compounds, so either may be the nearer.", "The remaining notes are on the crystal's structure and ground state.", "Another structure of this formula, one from the Materials Project in space group Pmmn, lies 29 meV per atom below the crystal.", "The magnetic order is undecided, since the lowest states are too close to rank with confidence."]}, "run_times": {"this_property": ["r²SCAN+U+rVV10 single point with band energies, 5 runs (6 atoms, 576 k-points, spin-polarised): from 8 s (bands at 132 k-points) to 13 s (bands at 320 k-points) on 16 vCPUs (AMD EPYC), summing to 51 s.", "BoltzTraP2, band interpolation and Boltzmann transport (6 atoms, 4 bands, 630 irreducible k-points): 10 s on 4 vCPUs (Intel Xeon).", "Together these used 14 vCPU-minutes."]}}